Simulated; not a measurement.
{"material": "amorphous Si₄₃Se₅₇", "nominal_atomic_percent": {"Se": 57.0, "Si": 43.0}, "how_its_cells_were_made": "A learned potential (a NEP) cooled 6 melts of about 100 atoms (starting temperature 1200 K) at 0.7 K/ps, under 0.3 GPa, and another, PET-MAD, annealed them. VASP, in r²SCAN+rVV10 without spin, then relaxed each glass's atoms and volume at 0 K. The melts were cooled under a load, which was chosen to bring six trial glasses near their measured densities. So fast a quench leaves more disorder than a real glass has, and the composition may really crystallise or unmix.", "cell": "Number 1 of 6. One cell's values scatter about the glass's.", "atoms_in_the_cell": {"Se": 57, "Si": 43}, "structure": {"method": "A learned potential's quench, last relaxed in r²SCAN+rVV10 by our DFT code.", "cubic_cell_side_angstrom": 14.425, "positions_angstrom": {"Se": [[11.33, 4.51, 13.43], [1.83, 12.87, 10.29], [11.67, 10.39, 6.12], [13.32, 14.14, 12.7], [10.33, 12.97, 4.17], [3.57, 2.49, 6.25], [4.0, 4.89, 3.94], [5.81, 10.4, 7.76], [11.43, 7.73, 3.73], [13.67, 10.26, 13.52], [8.55, 5.14, 5.73], [13.62, 9.17, 9.11], [9.84, 11.89, 13.38], [5.09, 7.19, 6.49], [8.49, 8.83, 5.66], [0.63, 11.85, 6.61], [0.77, 0.86, 8.0], [5.57, 11.35, 1.55], [7.69, 1.47, 7.99], [12.83, 2.65, 10.26], [7.54, 2.09, 12.2], [6.1, 4.19, 9.43], [3.49, 13.54, 4.0], [2.51, 9.21, 0.66], [6.84, 11.89, 4.87], [7.45, 9.16, 13.59], [14.37, 6.51, 14.07], [4.83, 7.76, 10.27], [3.25, 5.05, 11.73], [11.88, 1.63, 3.77], [0.98, 1.52, 3.73], [9.96, 14.08, 10.68], [1.79, 13.48, 0.82], [0.21, 5.35, 5.34], [9.16, 12.45, 7.79], [7.09, 5.7, 12.45], [6.17, 7.6, 2.63], [14.37, 10.4, 3.44], [10.74, 7.95, 14.17], [12.68, 12.6, 9.07], [1.64, 8.82, 11.58], [6.45, 1.45, 4.38], [8.1, 7.41, 8.79], [1.41, 6.1, 9.03], [12.78, 12.92, 1.57], [4.48, 13.71, 7.34], [2.54, 9.51, 8.39], [8.75, 9.91, 2.34], [8.43, 1.12, 1.49], [9.77, 4.37, 10.02], [4.12, 1.86, 1.53], [11.28, 1.17, 7.31], [0.84, 2.92, 13.19], [3.42, 10.15, 4.84], [3.43, 1.88, 10.05], [3.88, 5.29, 0.48], [11.46, 6.88, 7.39]], "Si": [[11.56, 3.85, 3.0], [13.23, 10.88, 7.65], [14.13, 14.4, 0.44], [14.0, 2.33, 0.61], [13.14, 8.69, 2.47], [3.22, 1.06, 7.93], [10.27, 2.11, 5.39], [9.7, 1.4, 12.17], [7.47, 11.91, 2.68], [4.11, 9.21, 6.79], [6.71, 9.35, 1.24], [9.66, 9.9, 0.11], [6.87, 8.47, 7.21], [3.13, 3.85, 2.07], [10.69, 4.38, 5.2], [12.06, 9.67, 0.66], [11.68, 2.92, 0.69], [2.55, 0.49, 2.46], [12.35, 8.22, 5.76], [9.54, 0.23, 8.47], [5.34, 5.68, 11.0], [2.17, 7.75, 2.38], [0.07, 6.82, 1.93], [1.47, 0.72, 10.27], [4.58, 0.57, 5.4], [11.01, 3.23, 11.57], [9.25, 7.0, 6.82], [0.41, 13.0, 8.51], [9.14, 13.49, 2.26], [8.61, 13.12, 5.69], [1.53, 8.95, 4.27], [2.72, 7.0, 10.7], [0.22, 7.63, 5.75], [10.28, 1.06, 0.04], [10.74, 13.25, 0.59], [13.76, 4.95, 3.19], [0.79, 8.58, 13.67], [0.81, 3.35, 2.34], [7.73, 4.03, 11.02], [8.19, 1.0, 5.79], [0.85, 8.04, 7.99], [4.14, 6.55, 2.37], [14.22, 1.57, 11.71]]}}, "density": {"method": "The volume that VASP's r²SCAN+rVV10 gave after the learned potential's quench.", "known_error": "It was about 4% under the measured density in 32 chalcogenide glasses and films.", "g_per_cm3": 3.16}, "thermal_conductivity": {"method": "Calculated by the harmonic theory of Allen and Feldman, in r²SCAN+rVV10 without spin, by our plane-wave PAW DFT code. That relaxed the cell's atoms again at its volume, to 0.003 eV/Å, and found its force constants by perturbation theory, at 300 eV and Γ. They were interpolated to 4×4×4 wavevectors, with the long-ranged forces of the Born charges. A mode's diffusivity sums its couplings to the others by the heat flux, and we gave that sum's delta function a Gaussian's standard deviation of 0.58 meV, which is four spacings of the lower half of the modes. The modes have Bose–Einstein statistics, and the structure is frozen at every temperature. Anharmonicity, the long free paths of sound waves, any electrons' heat and a film's interfaces are left out.", "known_error": "It usually reads low, and it failed its check on changes. For about 35 chalcogenide glasses and films at room temperature, it gave a median of about 0.75 of the measured value, and 0.6 to 1.15 for eight in ten. Most bulk selenides read about 0.7, as did Ge₂Sb₂Te₅, the best-measured film, while one laboratory's films and two Te-rich glasses mostly read high. It followed the changes among bulk Ge–Ga–Se glasses, but among like tellurides it did worse than assuming none. Other temperatures are unchecked, and many such glasses soften or crystallise below 600 K.", "at_300_k_w_per_m_k": 0.188, "along_x_y_and_z_at_300_k_w_per_m_k": [0.23, 0.162, 0.171], "by_temperature_w_per_m_k": {"100 K": 0.143, "150 K": 0.163, "200 K": 0.175, "250 K": 0.183, "300 K": 0.188, "400 K": 0.194, "500 K": 0.197, "600 K": 0.198}}, "dielectric_response": {"method": "Perturbation theory in r²SCAN+rVV10 by our DFT code, on one shifted k-point, with the ions' part from the harmonic modes at Γ. One soft mode can dominate that part in a cell.", "known_error": "These weren't checked against measurements, and defect levels in a quenched cell's gap can inflate them. In 99 chalcogenide cells the electronic constant was a median 6% above that of a method in VASP, and the static one 9%.", "electronic_dielectric_constant": 5.43, "static_dielectric_constant": 7.12, "mean_born_charges_e": {"Se": -1.22, "Si": 1.62}}, "run_times": ["r²SCAN+rVV10 relaxation, perturbation theory with a field and Allen–Feldman sums in our DFT code (100 atoms): 704 s on 16 vCPUs (AMD EPYC)."]}